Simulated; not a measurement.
{"formula": "C16H26B2N2O8", "space_group": "P1", "property": "Bader charges", "method": {"name": "r²SCAN+rVV10, with Bader's analysis of the density", "program": "our DFT code", "known_error": "In our tests on over 100 crystals, our DFT code's and VASP's mean charges of an element differed by 0.01 e in the median, and by about 0.3 e at most, in perchlorates, where our DFT code's match a calculation with all the electrons."}, "notes": ["Sites are numbered by element in the order of the structure's list, and are given only where an element's atoms differ by 0.05 e or more.", "A Bader charge is not an oxidation state: in a salt it's usually smaller, and in an alloy it also counts how the atoms share the space.", "Our own script averages the atoms' charges, and gives any maximum of the density on a bond between two like atoms of a non-metal or metalloid to those atoms.", "The remaining notes are on the crystal's structure and ground state.", "In a crystal of molecules, the gap in r²SCAN+rVV10 was typically 35 to 45% narrower than by G₀W₀ in our tests."], "values": {"mean_charges_e": {"C": 0.18, "H": 0.22, "B": 2.3, "O": -1.37, "N": -1.09}, "charges_of_unlike_sites_e": {"C1": -0.07, "C2": 1.77, "C3": -0.65, "C4": -0.08, "C5": 0.01, "C6": 0.23, "C7": 0.25, "C8": 0.01, "C9": -0.08, "C10": -0.65, "C11": 1.77, "C12": -0.07, "C13": 0.01, "C14": 0.25, "C15": 0.26, "C16": 0.01, "H1": 0.5, "H2": 0.05, "H3": 0.11, "H4": 0.04, "H5": 0.1, "H6": 0.04, "H7": 0.05, "H8": 0.04, "H9": 0.06, "H10": 0.49, "H11": 0.51, "H12": 0.03, "H13": 0.03, "H14": 0.06, "H15": 0.08, "H16": 0.63, "H17": 0.64, "H18": 0.09, "H19": 0.09, "H20": 0.64, "H21": 0.64, "H22": 0.03, "H23": 0.05, "H24": 0.5, "H25": 0.04, "H26": 0.06, "O1": -1.28, "O2": -1.29, "O3": -1.47, "O4": -1.27, "O5": -1.46, "O6": -1.47, "O7": -1.27, "O8": -1.47}, "mean_basin_volumes_Å3": {"C": 9.0, "H": 4.9, "B": 2.1, "O": 18.2, "N": 10.5}}, "structure": {"cell": {"a": 6.709, "b": 7.265, "c": 9.819, "alpha": 81.24, "beta": 71.98, "gamma": 82.06}, "sites": [["C", "1a", 0, 0, 0], ["C", "1a", 0.0092, 0.2706, 0.4294], ["C", "1a", 0.0443, 0.8957, 0.1214], ["C", "1a", 0.1597, 0.0687, 0.8831], ["C", "1a", 0.1795, 0.589, 0.8274], ["C", "1a", 0.1835, 0.3794, 0.3241], ["C", "1a", 0.1857, 0.727, 0.6912], ["C", "1a", 0.2229, 0.3605, 0.1644], ["C", "1a", 0.2555, 0.8639, 0.1203], ["C", "1a", 0.3716, 0.0281, 0.8785], ["C", "1a", 0.3871, 0.6982, 0.5691], ["C", "1a", 0.4159, 0.9243, 0], ["C", "1a", 0.4608, 0.3681, 0.1004], ["C", "1a", 0.5459, 0.2551, 0.2176], ["C", "1a", 0.9038, 0.5288, 0.7405], ["C", "1a", 0.9533, 0.5353, 0.8805], ["H", "1a", 0.0296, 0.6995, 0.5414], ["H", "1a", 0.1214, 0.1498, 0.7905], ["H", "1a", 0.1454, 0.5257, 0.3435], ["H", "1a", 0.1312, 0.4725, 0.1166], ["H", "1a", 0.1702, 0.8711, 0.7139], ["H", "1a", 0.178, 0.2267, 0.1516], ["H", "1a", 0.2234, 0.6546, 0.9052], ["H", "1a", 0.29, 0.4656, 0.7992], ["H", "1a", 0.2942, 0.7895, 0.2149], ["H", "1a", 0.3647, 0.211, 0.4395], ["H", "1a", 0.4382, 0.4253, 0.3881], ["H", "1a", 0.5013, 0.5125, 0.0828], ["H", "1a", 0.5237, 0.3079, -0.0014], ["H", "1a", 0.5777, 0.8912, 0.0016], ["H", "1a", 0.5388, 0.1057, 0.2194], ["H", "1a", 0.5756, 0.7343, 0.3104], ["H", "1a", 0.6297, 0.2465, 0.5519], ["H", "1a", 0.7028, 0.2807, 0.2158], ["H", "1a", 0.7379, 0.5366, 0.7472], ["H", "1a", 0.7598, 0.741, 0.4612], ["H", "1a", 0.866, 0.0902, 0.6535], ["H", "1a", 0.8472, 0.6428, 0.9413], ["H", "1a", 0.8385, 0.0269, 0.9964], ["H", "1a", 0.883, 0.8146, 0.6784], ["H", "1a", 0.938, 0.4015, 0.9485], ["H", "1a", 0.9898, 0.4083, 0.6866], ["B", "1a", 0.5522, 0.0944, 0.7417], ["B", "1a", 0.8639, 0.8147, 0.2517], ["O", "1a", 0.0609, 0.1535, 0.5247], ["O", "1a", 0.3728, 0.6556, 0.4525], ["O", "1a", 0.5025, 0.2121, 0.6324], ["O", "1a", 0.5515, 0.722, 0.5957], ["O", "1a", 0.6828, 0.7874, 0.2249], ["O", "1a", 0.7564, 0.0352, 0.7401], ["O", "1a", 0.8294, 0.3119, 0.4145], ["O", "1a", 0.8926, 0.7749, 0.385], ["N", "1a", 0.391, 0.3153, 0.354], ["N", "1a", 0.9932, 0.7013, 0.6511]], "relaxed_in": "r²SCAN+rVV10", "starting_structure": "a measured one from the Crystallography Open Database"}, "ground_state": {"method": "r²SCAN+rVV10", "program": "our DFT code", "energy_above_hull_meV_per_atom": 142, "magnetic_order": "none"}, "notes_on_the_results": {"notes": ["The remaining notes are on the crystal's structure and ground state.", "Its volume ends 7% smaller than in the measured structure from which it began. The calculation leaves out thermal and zero-point expansion."]}, "run_times": {"this_property": ["Our DFT code, r²SCAN+rVV10 single point with Bader charges (54 atoms, 96 k-points): 42 s on 16 vCPUs (AMD EPYC)."]}}